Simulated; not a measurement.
{"formula": "Ta2AgAl3", "space_group": "P6_3/mmc", "property": "optical response and colour of a metal", "method": {"name": "r²SCAN", "program": "dft", "known_error": "In our tests on 21 metals, its reflectance near 633 nm missed the measured one by 4 percentage points in the median, but by 19 to 28 in copper, TiN and AuAl₂, and in an earlier test by 38 in VN."}, "notes": ["The spectrum is that of independent particles, without local fields or spin–orbit coupling. The free electrons' damping isn't calculated, but taken as 0.1 eV. The transitions between bands are smeared by 0.1 eV, and their lifetimes, which would smooth peaks and dips, are left out.", "A reflectance is a flat surface's at normal incidence, and the colour is that of its mirror reflection in daylight. They and ε are means over polarisations. The film is free-standing and has that mean ε, and the sunlight is AM1.5G. The sphere is far smaller than the wavelength, and a value for a range is a mean over photon energy. The dip is the lowest clear local minimum from 390 to 750 nm, and its place is only rough.", "The lowest plasmon is taken as the first energy at which ε₁ rises through zero with an ε₂ under 2, or under 5 if that zero is sharp. The strongest peak of energy loss can lie far higher. Over 8 eV ε₁ often grazes zero, so the plasmon can be many eV wide, and another zero could have counted. Its energy hasn't been tested against measurement."], "structure": {"cell": {"a": 5.19, "c": 8.119}, "sites": [["Ta", "4f", "1/3", "2/3", 0.0704], ["Ag", "2a", 0, 0, 0], ["Al", "6h", 0.8272, 0.6544, 0.25]], "relaxed_in": "r²SCAN", "starting_structure": "a guess, made by putting other elements into a known structure and scaling its cell"}, "values": {"unscreened_plasma_energy_of_free_electrons_eV": 2.58, "least_unscreened_plasma_energy_over_polarisations_eV": 2.03, "polarisation_of_plasmon_and_onset": "along c", "lowest_plasmon_eV": 18.92, "interband_onset_eV": null, "reflectance_percent": {"450 nm": 49, "550 nm": 55, "633 nm": 52, "650 nm": 52}, "permittivity_at_633_nm": {"ε1": 8.2, "ε2": 22}, "dip_in_reflectance": {"wavelength_nm": 670, "reflectance_percent": 51}, "interband_ε2": {"0.5 eV": 45, "0.75 eV": 48, "1 eV": 37, "1.25 eV": 28, "1.5 eV": 24, "2 eV": 22, "3 eV": 16, "5 eV": 11}, "colour_CIELAB": {"L*": 78, "a*": -4, "b*": 4, "C*": 6}, "sunlight_absorbed_by_an_opaque_piece_percent": 46, "daylight_through_a_10_nm_film_percent": 19, "width_of_hyperbolic_range_eV": 0.0, "absorption_of_a_small_sphere_in_water_um2_per_um3": {"400 to 700 nm": 12, "700 to 1350 nm": 4.5}, "mean_interband_ε2_from_800_to_2500_nm": 36}, "ground_state": {"method": "r²SCAN", "program": "dft", "energy_above_hull_meV_per_atom": 13, "magnetic_order": "none"}, "notes_on_the_results": {"notes": ["The free electrons' plasma energy is 2.58 eV (2.0 across c and 3.4 along c). The plasmon is given for light polarised along c, where the crystal conducts best. That polarisation's ε₁ first rises through zero at 0.42 eV, but with an ε₂ of 54 that is too damped to count as a plasmon. The lowest zero that is sharp, or has little loss, is the plasmon at 18.92 eV.", "Up to 8 eV, the mean ε₂ of the transitions between bands has a local peak of 49 at 0.7 eV. For light polarised along c, the ε₂ of the transitions between bands is already over 1 at 0.3 eV, the lowest energy that is looked at, so no onset is given. A clear window, in which it stays under 1 just above the plasmon, is looked for only where the plasmon lies under 5 eV.", "At 633 nm, depending on the polarisation, it reflects 50% across c and 55% along c, a contrast of 4 points by the unrounded values.", "The absorption of a small sphere of it in water has no strong, clear peak between 0.5 and 5 eV, but rises to 40 μm² per μm³ by 5 eV. The sphere's plasmon needs ε₁ near −3.5 and a small ε₂.", "From 5.27 eV to 6.01 eV, ε₁ is negative for one polarisation and positive for another, and that is the widest of several such stretches. But to count as hyperbolic it has to be larger in size than ε₂ in both, and no such range is 0.05 eV wide. Within that stretch it comes nearest at 5.34 eV, where ε is 1.1 + 11i across c and −1.6 + 15i along c."]}, "run_times": {"this_property": ["r²SCAN single point with independent-particle optics (12 atoms, 486 k-points, 133 bands, k·p interpolation between the k-points): 84 s on 4 vCPUs (AMD EPYC)."]}}